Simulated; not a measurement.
{"formula": "EuBr2F", "space_group": "P6_3/mmc", "property": "band gap", "method": {"name": "HSE06, without phonons or spin–orbit coupling", "program": "dft", "known_error": "We have no test on trivalent europium, whose empty 4f level may set the gap, and in our tests on three chalcogenides of divalent europium, whose gaps start from 4f levels, HSE06 was 1 to 1.5 eV narrower than the measured gap."}, "notes": ["The least direct gap is taken within one spin.", "HSE06 with spin–orbit coupling isn't set up here for magnets.", "Spin–orbit coupling, which is left out, splits a partly filled f shell, and may change this gap markedly.", "The remaining notes are on the crystal's structure and ground state.", "r²SCAN can make the volume of a compound of divalent Eu 5% too small. It also binds trivalent Eu too weakly, by about 0.6 eV for each Eu atom beyond its usual error, in our test against measurement."], "caution": "The crystal's structure or ground state is in some doubt; see the notes after the results.", "values": {"band_gap_eV": 0.97, "gap_type": "indirect", "valence_top_at": "Γ", "conduction_bottom_at": "M", "least_direct_gap_eV": 1.0, "least_direct_gap_at": "Γ", "band_gap_with_spin_orbit_eV": null}, "structure": {"cell": {"a": 4.053, "c": 13.776}, "sites": [["Eu", "2b", 0, 0, 0.25], ["Br", "4f", "1/3", "2/3", 0.607], ["F", "2c", "1/3", "2/3", 0.25]], "relaxed_in": "r²SCAN+rVV10", "starting_structure": "a calculated one, made by putting other elements into a structure from the Materials Project or the Crystallography Open Database and relaxing it with the learned potential PET-OMat"}, "ground_state": {"method": "r²SCAN+rVV10", "program": "dft", "energy_above_hull_meV_per_atom": 41, "band_gap_eV": 0.0, "magnetic_order": "ferromagnetic", "kind_of_order_is_decided_in_this_method": false}, "notes_on_the_results": {"notes": ["Both edges belong to the majority spin.", "The structure was relaxed as a metal's, since r²SCAN+rVV10 leaves it no gap.", "The remaining notes are on the crystal's structure and ground state.", "Its Eu has a moment of about 6 μB, which marks it as trivalent, or nearly so. The real trivalent ion has no moment in its ground state, since its orbital moment, which is left out here, cancels its spin. r²SCAN+rVV10 also puts its one empty majority-spin 4f level at or just above the Fermi level, which closes any real gap or makes it far too narrow.", "The magnetic order is undecided, since an order that lay near or below parallel spins in rougher runs has no final run on this structure.", "A distortion to a lower symmetry strains the crystal by up to 0.3% and shifts atoms by up to 0.05 Å, which is averaged out in the structure that is given.", "r²SCAN puts europium's filled 4f states too high, which often closes a gap, and then makes its magnetic order unreliable. In that functional the crystal's electrons nearly fill whole bands, so the real one may well be a semiconductor.", "r²SCAN+rVV10 can choose the wrong magnetic order in a metal."]}, "run_times": {"this_property": ["HSE06 single point with band energies, 2 runs (8 atoms, 96 k-points, bands at 5 k-points, spin-polarised): 28 to 40 s each on 16 vCPUs.", "PBEsol+U single point, 2 runs (8 atoms, 12 k-points, spin-polarised): 8 to 10 s each on 4 vCPUs (Intel Xeon).", "PBEsol+U search for the lowest filling of the orbitals (8 atoms, 12 k-points, spin-polarised, light settings): 1.8 min on 4 vCPUs (Intel Xeon).", "Together these used 26 vCPU-minutes."]}}